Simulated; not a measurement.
{"property": "XPS core-level shifts at a defect", "host": "zinc-blende GaP", "formula": "GaP", "space_group": "F-43m", "defect": "Cd on a site of Ga next to a vacancy of P", "symbol": "Cd_Ga–v_P(+2)", "charge": 2, "series": ["Core-level shifts of Cd in zinc-blende GaP", "Core-level shifts of the host's atoms around a guest on a site of Ga next to a vacancy of P in zinc-blende GaP"], "method": "Every value is calculated by DFT, and not measured, in the plane-wave PAW program VASP 6.6.1. The cell has 216 sites, on a lattice from r²SCAN in our DFT code, with one mean-value k-point, a cutoff of 410 eV, a finer grid for the density than usual and the PAW files Cd, Ga_GW and P_GW. The Ga that gets a hole has Ga_d_GW instead, whose d shell is in the valence, both with the hole and without, but not in the relaxation or the table of atoms. The start is the lowest state of this charge in an earlier search of many sites, shapes and spins, in r²SCAN and HSE06. Its relaxation is in the meta-GGA r²SCAN, as a closed shell. That state's bonds, charges and core levels are used to choose at most three atoms, within 5.5 Å of the defect. On that structure, r²SCAN, the screened hybrid HSE06 and the GGA PBEsol give each one's binding energy as the difference of two total energies (ΔSCF), without and with a whole core hole. Its electron leaves the cell, the valence electrons relax, and the atoms and the other core electrons are held. The hole has no spin, and there is no spin–orbit coupling. Such an energy holds a constant of the PAW file, so only its shift is given, from a reference in the same supercell. Our own code aligns each cell with the perfect one by its far atoms' core levels, and takes out the potential of a charged defect's images, as Kumagai and Oba's point charges (Phys. Rev. B 89, 195205) in the crystal's calculated static permittivity. Bader charges are from critic2, with the smooth valence density summed in the whole density's basins, so they can differ from all-electron ones. The warm-ups start from neutral atoms' density, which in a charged cell draws a harmless warning from VASP's mixer (BRMIX).", "definitions": "A positive shift is to a higher binding energy. It's that between two peaks of one sample, with one Fermi level, in the limit of few defects. A defect that moves the Fermi level also moves all the peaks together, which isn't counted. A charged defect's own potential is counted, with no screening by free carriers or by a nearby defect of the other sign. The initial-state part is from the Kohn–Sham core level in the ground state, and the screening part is the rest, which is negative where the electrons screen the hole better than at the reference. The final state is the one that an SCF with a closed shell reached, and there are no satellites, widths or intensities. Few atoms lie beside a dilute defect, so a shift doesn't show that its peak could be seen. A small v is a vacancy.", "lab_check": "This method missed its lab check, whose mark was a mean miss of 25%. On 36 shifts of a host's atom with one or two known bonds changed, r²SCAN's mean miss was 0.63 eV, or 56% of the measured shifts' mean size (59% in HSE06 and 52% in PBEsol). Of the 34 that were measured at 0.3 eV or more, it gave 33 the right sign and 1 almost no shift, but it gave the smaller shift of Si–H in silicon the wrong sign. All are lines of O, C, Si, Ge or As, so no metal's line was checked, and none was measured at a lone defect in a bulk crystal. They are of the same bond at a surface, at an interface or in a film, where its strain, screening and charge differ. Our shift was too large in 13 of the 14 where our defect was charged (mostly O–H), and too small in 15 of the 22 where it was neutral. On 6 shifts between two forms of a guest, mostly in heavily doped or implanted samples, r²SCAN's mean miss was 2.55 eV (89%), with every sign right. Most of that miss is from two shifts in SiO₂ between forms of opposite charge, which it made about 2.5 times too large.", "known_error": "In our tests in r²SCAN, a cell about twice as large moved 35 shifts at 16 charged defects by a mean 0.02 eV (1.5% of their mean size) and at most 0.08, and 12 shifts at 6 neutral ones by a mean 0.04 eV (6%) and at most 0.15, at a deep defect in silicon. A cutoff of 600 eV with harder PAW files for the light elements moved 20 shifts by a mean 0.01 eV (0.7%). Like atoms' core levels in the perfect cells differ by up to 0.04 eV, and mostly by under 0.01, so a shift of under 0.1 eV means little. Searching 61 defects again, with three times the random moves, found a lower state at 7 of their 183 stable charges (4%).", "notes": ["With one k-point, atoms that should be alike beside a deep defect in silicon can differ in their places and shifts, and the most shifted of them is the one given. This host has shown the same error.", "In our tests on a few gas molecules, the frozen core of this PAW file for P made P 2p shifts about 8% larger than all-electron ΔSCF's in PySCF."], "lines": [{"line": "Cd 3d", "atom": "Cd1", "which": "the defect's own Cd", "neighbours_in_r²SCAN": "3 P at 2.45 Å", "Bader_charge_in_r²SCAN_e": 0.54, "against": "the line of Cd_Ga(-1) in the same crystal", "shift_eV": {"r²SCAN": 1.48, "HSE06": 1.52, "PBEsol": 1.36}, "agreement_between_methods": "The three methods agree on the sign. They span 0.16 eV, or 11% of their mean size.", "parts_in_r²SCAN_eV": {"initial_state": 1.34, "screening": 0.14}, "alignment_and_images_included_in_r²SCAN_eV": 0.58, "reference_sites_in_r²SCAN": [{"neighbours": "4 P at 2.49 Å", "Bader_charge_e": 0.57}]}, {"line": "P 2p", "atom": "P3", "which": "the P whose bonds the defect changes most, or one of several such, which is on or near a site of its own, 2.4 Å from the nearest part of the defect", "neighbours_in_r²SCAN": "3 Ga at 2.32 to 2.36 Å and 1 Cd at 2.45 Å", "Bader_charge_in_r²SCAN_e": -0.79, "against": "the line of P in the perfect crystal", "shift_eV": {"r²SCAN": 0.16, "HSE06": 0.16, "PBEsol": 0.18}, "agreement_between_methods": "The three methods agree on the sign. They span 0.02 eV, or 12% of their mean size.", "parts_in_r²SCAN_eV": {"initial_state": 0.17, "screening": -0.01}, "alignment_and_images_included_in_r²SCAN_eV": 0.35, "reference_sites_in_r²SCAN": [{"neighbours": "4 Ga at 2.36 Å", "Bader_charge_e": -0.8}]}, {"line": "Ga 2p", "atom": "Ga7", "which": "the Ga whose bonds the defect changes most, or one of several such, which is on or near a site of its own, 2.9 Å from the nearest part of the defect", "neighbours_in_r²SCAN": "3 P at 2.29 to 2.30 Å", "Bader_charge_in_r²SCAN_e": 0.74, "against": "the line of Ga in the perfect crystal", "note": "With the hole the lowest empty level lies only 0.12 eV in PBEsol above the highest filled one, at this k-point. So some charge may have fallen towards that hole, or another final state may lie close by, and this shift is less sure.", "shift_eV": {"r²SCAN": 1.19, "HSE06": 1.29, "PBEsol": 1.1}, "agreement_between_methods": "The three methods agree on the sign. They span 0.19 eV, or 16% of their mean size.", "parts_in_r²SCAN_eV": {"initial_state": 1.25, "screening": -0.06}, "alignment_and_images_included_in_r²SCAN_eV": 0.35, "reference_sites_in_r²SCAN": [{"neighbours": "4 P at 2.36 Å", "Bader_charge_e": 0.8}]}], "structure_in_r²SCAN": {"shape": "One Cd lies on a 4-fold site of Ga, with 3 P at 2.45 Å. A 4-fold site of P is empty, 2.65 Å from the Cd.", "largest_force_eV_per_Å": 0.02, "triplet_above_the_closed_shell_at_this_structure_and_k_point_eV": 1.03, "nearest_and_most_shifted_atoms": {"columns": "atom, x, y and z (Å from the defect's middle), Bader charge (e), and initial-state shift (eV; Cd 3d, Ga 2p and P 2p) from its own site in the perfect crystal, or for one of the defect's own atoms from its reference. The initial-state shifts of Ga are rough here, with the d shell frozen, which has moved them by up to 0.6 eV, or more than their size", "rows": ["Cd1 -0.766 -0.765 -0.766 +0.54 +1.34", "P2 -2.030 0.907 -2.030 -0.79 +0.17", "P3 0.905 -2.031 -2.029 -0.79 +0.17", "P4 -2.029 -2.031 0.905 -0.79 +0.17", "Ga5 -0.918 2.416 2.417 +0.73 +1.30", "Ga6 2.417 2.417 -0.917 +0.73 +1.30", "Ga7 2.419 -0.920 2.419 +0.74 +1.32", "Ga8 -3.336 -0.565 -3.335 +0.80 +0.32", "Ga9 -0.564 -3.337 -3.336 +0.80 +0.31", "Ga10 -3.336 -3.337 -0.564 +0.80 +0.31", "P11 0.789 3.505 3.507 -0.79 +0.78", "P12 3.507 3.505 0.790 -0.79 +0.78", "P13 3.508 0.787 3.509 -0.79 +0.78", "P14 -1.998 0.726 3.526 -0.78 +0.73", "P15 3.526 0.726 -1.998 -0.78 +0.73", "P16 -1.999 3.525 0.727 -0.78 +0.73"]}, "references": {"Cd_Ga(-1)": "One Cd lies on a 4-fold site of Ga, with 4 P at 2.49 Å."}, "primitive_cell_Å": ["2.7260 -2.7260 0.0000", "-2.7260 0.0000 -2.7260", "2.7260 2.7260 0.0000"], "supercell_matrix": [[-3, -6, -3], [-3, 0, 3], [-3, 0, -3]], "nearest_image_Å": 16.4}, "run_times": ["r²SCAN relaxation in VASP, with core levels and a triplet's single point, 2 runs (215 to 216 atoms): 1,177 to 1,631 s each on 16 vCPUs (AMD EPYC).", "r²SCAN relaxation of the perfect cell in VASP, with core levels (216 atoms): 505 s on 16 vCPUs (AMD EPYC).", "r²SCAN single point in VASP, and its Bader charges in critic2, 3 runs (215 to 216 atoms): 687 to 877 s each on 16 vCPUs (AMD EPYC).", "r²SCAN single points without a core hole and with each, in VASP, from a semilocal warm-up, 5 runs (215 to 216 atoms): 903 to 1,615 s each on 16 vCPUs (AMD EPYC, Intel Xeon).", "HSE06 single point without a core hole, in VASP, from a semilocal warm-up, 5 runs (215 to 216 atoms): 1,642 to 2,144 s each on 16 vCPUs (AMD EPYC).", "HSE06 single point with a core hole, in VASP, from a semilocal warm-up, 6 runs (215 to 216 atoms): 1,322 to 2,580 s each on 16 vCPUs (AMD EPYC, Intel Xeon).", "PBEsol single points without a core hole and with each, in VASP, from a semilocal warm-up, 5 runs (215 to 216 atoms): 366 to 1,256 s each on 16 vCPUs (AMD EPYC).", "PBEsol single point without a core hole, in VASP, from a semilocal warm-up (216 atoms): 176 s on 16 vCPUs (Intel Xeon)."]}